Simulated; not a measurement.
{"formula": "Li2ScNpF8", "space_group": "C2", "property": "magnetic ground state among collinear orders", "method": {"name": "r²SCAN", "program": "dft", "known_error": "On compounds of Ce, Yb and the actinides in our tests, it told rightly whether a magnet has a net moment or is an antiferromagnet in 29 of 41, and gave moments to 30 of 43 that have no magnetic order."}, "notes": ["The moments are spins alone, and a site's is that within a sphere whose radius is about 0.4 of its atom's shortest bond.", "The values with spin–orbit coupling rest on a further run, with no atom moved and the spins started along c. All the others leave it out. A small change in an actinide's spin doesn't show that the coupling matters little.", "A partly filled 5f shell has several states in r²SCAN, and a calculation can end in one that is up to 0.1 eV per atom above the lowest, with another gap and another ranking of the magnetic orders.", "The moments on neptunium are the spins alone, without the orbital moment, which opposes the spin and is usually as large or larger. The real moments on neptunium, and their order, may be quite different, or they may vanish.", "r²SCAN puts the filled 5f levels of neptunium too high and the empty ones too low, so the real gap may be much wider than r²SCAN's, as it was by 1.5 to 2 eV in our tests of three dioxides.", "With spin–orbit coupling a gap in r²SCAN is usually too narrow, so it needn't be nearer the real one than the gap without."], "caution": "Some of these results are doubtful; see the notes after them.", "values": {"magnetic_order": "ferromagnetic", "kind_of_order_is_decided_in_this_method": false, "net_moment_μB_per_formula_unit": 4.0, "magnetisation_T": 0.33, "site_moments_μB": {"Np": 3.45}, "with_spin_orbit": {"sizes_of_spin_moments_μB": {"Np": 3.33}, "net_spin_moment_μB_per_formula_unit": 3.89}, "without_it_on_the_same_k_points": {"sizes_of_spin_moments_μB": {"Np": 3.45}, "net_spin_moment_μB_per_formula_unit": 4.0}, "list_of_orders": [{"order": "spins opposed in none of the Np–Np pairs at 5.11 Å, none at 5.18 Å and all at 6.49 Å", "energy_meV_per_magnetic_atom": -0.2}, {"order": "parallel spins", "energy_meV_per_magnetic_atom": 0}, {"order": "spins opposed in none of the Np–Np pairs at 5.11 Å, all at 5.18 Å and half at 6.49 Å", "energy_meV_per_magnetic_atom": 0.0}, {"order": "spins opposed in all of the Np–Np pairs at 5.11 Å, all at 5.18 Å and none at 6.49 Å", "energy_meV_per_magnetic_atom": 0.1}]}, "structure": {"cell": {"a": 7.223, "b": 10.779, "c": 5.108, "beta": 134.15}, "sites": [["Li", "2a", 0, 0, 0], ["Li", "2b", 0, 0.2415, 0.5], ["Sc", "2a", 0, 0.4948, 0], ["Np", "2b", 0, 0.7468, 0.5], ["F", "4c", 0.1395, 0.332, 0.3563], ["F", "4c", 0.1845, 0.9245, 0.9028], ["F", "4c", 0.2127, 0.5641, 0.5261], ["F", "4c", 0.2183, 0.6563, 0.0715]], "relaxed_in": "r²SCAN", "starting_structure": "a calculated one from the Alexandria database"}, "ground_state": {"method": "r²SCAN", "program": "dft", "energy_above_hull_meV_per_atom": 40}, "notes_on_the_results": {"notes": ["By their coarse meshes of k-points, the list's energies can be several meV off.", "The lowest orders that were compared lie within 1 meV per magnetic atom of each other, so in this method the crystal would order only below about 10 K, if at all, unless other pairs of spins couple more strongly.", "The magnetic order is undecided, since the lowest states are too close to rank with confidence. One of them has opposed spins and no net moment, and the values are for another.", "This is the lowest state found from six collinear starts. The list's distances and energies, per Np, are from rougher runs with fewer k-points, on the structure relaxed from parallel spins. With the full k-points, and relaxed only where that promised a gain, the best other state lies within 0.1 meV per Np of it. The list leaves out further states, from +0.1 up.", "A run with spin–orbit coupling can settle in several states, so it was started both afresh and from the saved density of a run without the coupling. The start from the density gives the values with the coupling, since it ended 190 meV per Np atom below the fresh start, which had a gap of 1.27 eV. These starts can't rule out a still lower state. Each run that read the density was on the DFT code, and its time includes a repeat of the run that saved it."]}}